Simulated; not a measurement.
{"formula": "Zr3SiO8", "space_group": "I-42m", "property": "point defect", "of": {"defect": "Zr on Si's site"}, "method": {"name": "r²SCAN supercell at one k-point, searched from several starting structures in PBEsol, corrected for its size, and set against HSE06's band edges", "program": "VASP 6.6.1, with our DFT code for the band edges and the permittivity, and pydefect 0.10.1 for the correction", "known_error": "This sort of defect wasn't checked systematically, but donors' levels deeper than 0.1 eV were 0.4 eV from measured ones on average, and anion vacancies' 0.6 eV; formation energies were 0.5 eV off for Schottky and Frenkel pairs, nearly all in halides, and a like calculation of neutral oxygen vacancies was 0.8 eV off."}, "notes": ["Charges from +4 to −2 were calculated, in a supercell of 96 atoms whose images lie 9.9 Å apart. There, at one mean-value k-point, away from Γ, VASP relaxed 18 defect structures with PBEsol, and then, with r²SCAN, the best at each charge that the defect held. A relaxation stops, often at its first step in the second functional, once it is predicted to gain under 4 meV more in the first or 8 meV in the second, and that gain is counted. One that runs out of steps may have up to 50 meV left. The size correction (after Kumagai and Oba) uses a static permittivity of 16 to 24 by axis.", "Where Zr has a partly filled d or f shell, its levels are less sure, since r²SCAN misplaces such a shell.", "O₂ is taken as no richer than at 1000 K and 1 bar, and all else is at 0 K.", "The remaining notes are on the crystal's structure and ground state.", "The gap in r²SCAN is typically 20 to 30% too narrow, by our tests."], "caution": "Some of these results are doubtful; see the notes after them.", "structure": {"cell": {"a": 4.966, "c": 10.455}, "sites": [["Zr", "2a", 0, 0, 0], ["Zr", "4d", 0, 0.5, 0.25], ["Si", "2b", 0, 0, 0.5], ["O", "8i", 0.1893, 0.1893, 0.1613], ["O", "8i", 0.201, 0.201, 0.4161]], "relaxed_in": "r²SCAN", "starting_structure": "a calculated one from the Open Quantum Materials Database"}, "values": {"host_band_gap_eV": 5.66, "stable_charges": [0], "further_charges_may_be_stable": true, "transition_levels": [], "formation_energy_with_fermi_level_at_valence_band_top_eV": {"0": 0.43}, "formation_energy_with_fermi_level_in_mid_gap_eV": 0.43, "growth_for_these_energies": {"favours_the_defect": "most", "chemical_potentials_from_elements_at_0_K_eV": {"Zr": -1.94, "Si": -0.02}, "in_equilibrium_with": ["the phases into which the crystal would decompose, in its place", "solid ZrO₂ from the Materials Project"]}}, "ground_state": {"method": "r²SCAN", "program": "our DFT code", "energy_above_hull_meV_per_atom": 47, "magnetic_order": "none"}, "notes_on_the_results": {"notes": ["Aligned by the mean electrostatic potential, HSE06's valence-band top lies 0.76 eV below r²SCAN's, and its conduction-band bottom 0.37 eV above r²SCAN's, whose gap is 4.53 eV with the supercell's settings. Unless it is said below, a deep level stays put while those edges move, so its depth changes by that edge's shift.", "The charges' crossing (+2/0) lies 0.36 eV above the valence-band top.", "At a charge of 0, it has 4 O at 1.99 Å, where Si had 4 O at 1.66 Å. At a charge of +2, it has 6 O at 1.93 to 2.19 Å, where Si had 4 O at 1.66 Å, and lies 0.3 Å off the site, and 2 O atoms have moved 0.9 Å off their sites. At a charge of +1 the defect has the localised hole. It is shared by two O, which close from 2.68 to 2.39 Å and hold 46% and 31% of its orbital.", "These energies put the crystal 47 meV per atom above its competing phases of other formulas, so it is taken as level with them, which narrows the chemical potentials' range or fixes them.", "The following capture's numbers are only for information, and aren't settled, since the energy of one of its two charges isn't. At a charge of +1 the defect can capture an electron from the conduction-band bottom, which frees 5.13 eV. The atoms then move, by 2.6 amu^½ Å in mass-weighted distance, and give 1.11 eV to phonons, so the emission peaks at 4.02 eV. Of that relaxation, 0.30 eV is the correction for the cell's size, mostly for the ions' polarisation beyond it. The motion and its forces are only those within the cell. By the forces that set off that motion, the phonons' mean energy is 60 meV, and so the Huang–Rhys factor is 19. That makes the band 0.61 eV wide at half its height in the cold, and 0.67 eV at 300 K. The two states' parabolas cross 3.6 eV up, which is the classical barrier to capture without light. Any error in HSE06's gap passes into these energies.", "These further numbers aren't settled. A state at a charge of +3 isn't counted, since this method can't put a further, loosely held hole on the same footing as the trapped first one. If it is counted, then by r²SCAN's own states, at +3, +2 and 0, without the trapped one, (+3/0) lies 0.38 eV above the valence-band top.", "A hole traps itself beside it by 0.52 eV, and in the perfect crystal by 0.48 eV, so the defect hardly binds it, and the energy and levels at a charge of +1 aren't counted. Whether a charge more positive than 0 is stable isn't known, since that turns on an energy that this method can't give.", "These numbers aren't settled, and are only for information. With the Fermi level at the valence-band top, the formation energy came out at −0.28 eV at a charge of +2 and −0.10 eV at +1. A localised carrier's energy is from an orbital of the distorted cell without it, and moves with its band edge from r²SCAN to HSE06. Counted from the valence-band top, the runs put the level (+2/+1) at 0.19 eV and the level (+1/0) at 0.52 eV.", "An electron that might trap itself beside it wasn't sought. This Zr has no valence electron left to give once the defect's charge is 0, so at +2 the further holes are on the host's atoms, some of which may have formed a new bond. Only the nearest neighbours are listed, so longer bonds may be left out. HSE06 often makes so wide a gap too narrow, by a few tenths of an eV or, in the widest, by over 2 eV, so levels may lie further from one edge or both than is given, and one just inside the true gap may be missed. The edges' error also passes into the formation energies of charged states, and of those with a shallow or localised carrier."]}, "run_times": {"this_property": ["Our DFT code, r²SCAN single point (12 atoms, 75 k-points): 5 s on 4 vCPUs (Intel Xeon 6975P-C).", "Our DFT code, HSE06 single point with band energies (12 atoms, 75 k-points, bands at 4 k-points): 84 s on 16 vCPUs (AMD EPYC).", "Our DFT code, r²SCAN single point with band energies (12 atoms, 147 k-points, bands at 4 k-points): 6 s on 4 vCPUs (Intel Xeon 6975P-C).", "Our DFT code, r²SCAN DFPT Γ-point phonons, permittivity and Born charges with their ground state (12 atoms, 75 k-points, further k-points of its own for the field's response): 13 s on 16 vCPUs (AMD EPYC).", "pydefect, finite-size charge corrections, 21 runs: 3 s each on 4 vCPUs, summing to 63 s.", "Its runs, timed or not, include those on the perfect crystal, and any on an element, but not those behind its hull of competing phases."]}}